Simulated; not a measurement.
{"formula": "Re3B", "space_group": "Cmcm", "property": "a first look at the mean thermal expansion and, from orthorhombic up, each axis's", "method": {"name": "quasi-harmonic phonons in a learned potential, starting from the crystal as relaxed in r²SCAN", "program": "the learned potential PET-OMAD", "settings": {"potential": "PET-OMAD"}, "run_in": "PET-OMAD", "by_quantity": ["bulk modulus: PET-OMAD, Reuss's bound at 300 K, on a structure that the potential relaxed and DFT didn't", "Grüneisen parameter: PET-OMAD, quasi-harmonic to first order, on a structure that the potential relaxed and DFT didn't, at 300 K", "heat capacity: PET-OMAD, quasi-harmonic to first order, at constant pressure, on a structure that the potential relaxed and DFT didn't, at 300 K", "linear thermal expansion: PET-OMAD, quasi-harmonic to first order, on a structure that the potential relaxed and DFT didn't, at 300 K; a mean over directions", "mean linear thermal expansion: PET-OMAD, quasi-harmonic to first order, on a structure that the potential relaxed and DFT didn't; a mean over directions"], "in_general": "The potential, not DFT, relaxes the crystal, whose phonons are calculated with it pulled and pushed. Grüneisen's relation gives the expansion, at the volume of 0 K. A potential's phonons can change erratically with strain. Which axis expands most is often wrong. The potential gives the forces and stresses. Our own scripts relax the crystal and take its compliance and force constants by finite differences, phonopy interpolates those, and the scripts sum over the modes.", "caveats": ["In our test PET-OMAD ranked the axes rightly for only 11 of 22 crystals. It leaves out electrons, spins, defects, melting and other changes of phase, and any anharmonicity beyond the modes' shift with strain.", "This first-order formula was chosen here over the full quasi-harmonic one because it matched measured expansions better, and this crystal may have been among those compared.", "This is the usual orthorhombic Re₃B. A monoclinic form has been made under high pressure, of which we have no coordinates."]}, "caution": "Some of these results are doubtful; see the notes after them.", "values": {"mean_linear_thermal_expansion_at_300_K_by_a_learned_potential_in_10⁻⁶/K": 5.9, "mean_linear_thermal_expansion_from_300_to_1000_K_by_a_learned_potential_in_10⁻⁶/K": 6.4, "mean_Grüneisen_parameter_at_300_K_by_a_learned_potential": 2.15, "thermal_pressure_coefficient_at_300_K_by_a_learned_potential_in_MPa/K": 6.26, "Reuss_bulk_modulus_at_300_K_by_a_learned_potential_in_GPa": "350.4 (and 358.2 at 0 K without vibrations)", "heat_capacity_at_constant_pressure_at_300_K_by_a_learned_potential_in_J/(K·mol_of_atoms)": 21.7, "thermal_expansion_along_a_at_300_K_by_a_learned_potential_in_10⁻⁶/K": 8.3, "thermal_expansion_along_b_at_300_K_by_a_learned_potential_in_10⁻⁶/K": 1.0, "thermal_expansion_along_c_at_300_K_by_a_learned_potential_in_10⁻⁶/K": 8.3}, "structure": {"cell": {"a": 2.897, "b": 9.341, "c": 7.279}, "sites": [["Re", "4c", 0, 0.0754, 0.25], ["Re", "8f", 0, 0.3665, 0.0646], ["B", "4c", 0, 0.7542, 0.25]], "relaxed_in": "r²SCAN", "starting_structure": "a measured one from the Crystallography Open Database"}, "notes_on_the_results": {"notes": ["Thermal expansion, quasi-harmonic to first order, in the learned potential PET-OMAD, which learned PBEsol. The potential itself relaxed the crystal, to 12.21 Å³ per atom, and every value here is for that structure, which DFT didn't relax. The phonons are on a dense mesh, with the crystal pulled and pushed a little. The axes are those of its cell in Cmcm, with a = 2.88, b = 9.34 and c = 7.26 Å. The values along them are very unsure: the length of our pulls alone can part two equivalent directions by 10 × 10⁻⁶/K, as it did when hcp Zr was treated as orthorhombic. In our test PET-OMAD ranked the axes rightly for only 11 of 22 crystals. It leaves out electrons, spins, defects, melting and other changes of phase, and any anharmonicity beyond the modes' shift with strain.", "At 300 K the mean linear coefficient is 5.9 × 10⁻⁶/K: 8.3 along a, 1.0 along b and 8.3 along c. The mean coefficient is 3.7 at 100 K, 5.2 at 200 K, 6.2 at 400 K, 6.4 at 500 K, 6.5 at 700 K, 6.6 at 1000 K and 6.7 at 1300 K, and averages 6.4 from 300 to 1000 K. The modes and the stiffness are kept as at 0 K, so a real crystal's coefficient usually rises further when hot.", "At 300 K the coefficient is the mean Grüneisen parameter, 2.15, times the heat capacity, 2.91 J/(K cm³), over three times the bulk modulus, 354.4 GPa by Reuss's bound, all at the volume that zero-point motion gives at 0 K. The first two multiply to the thermal pressure coefficient, by which the pressure rises at fixed volume: 6.26 MPa/K.", "The lowest third of the modes, at 113 cm⁻¹ on average and with 99% of their kinetic energy on Re, have a Grüneisen parameter of 2.08, and add 2.1 × 10⁻⁶/K to the mean coefficient. For the middle third (164 cm⁻¹, 99% on Re) those are 2.28 and 2.3, and for the highest (471 cm⁻¹, 73% on B) 2.07 and 1.4.", "If the cell were held, the thermal pressure would grow by 7.01 along a, 4.82 along b and 6.86 along c, in MPa/K. The compliances that turn that into strain, at the volume of 0 K, are S₁₁ = 2.37, S₂₂ = 2.49, S₃₃ = 2.63, S₁₂ = −0.66, S₁₃ = −0.75 and S₂₃ = −0.93 per TPa.", "Zero-point motion changes the static crystal's volume by +0.34%, and warming to 300 K by a further +0.36%. That takes the bulk modulus from the static crystal's 358.2 GPa to 350.4. The heat capacity at 300 K is 21.5 J/(K·mol of atoms) at constant volume, and 21.7 at constant pressure."], "on_the_method": {"caveats": ["The phonons are on a dense mesh, with the crystal pulled and pushed a little. The axes are those of its cell in Cmcm, with a = 2.88, b = 9.34 and c = 7.26 Å. The values along them are very unsure: the length of our pulls alone can part two equivalent directions by 10 × 10⁻⁶/K, as it did when hcp Zr was treated as orthorhombic."]}}, "run_times": {"this_calculation": ["The learned potential PET-OMAD, relaxation (8 atoms): 9 s on 4 vCPUs (AMD EPYC).", "The learned potential PET-OMAD, relaxation, and quasi-harmonic phonons in supercells (8-atom unit cell): 2.0 min on 4 vCPUs (AMD EPYC).", "Together these used 8.7 vCPU-minutes."]}}